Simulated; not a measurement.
{"formula": "Ti2Co2In", "space_group": "Immm", "property": "magnetic ground state among collinear orders", "method": {"name": "r²SCAN", "program": "dft", "known_error": "On metals of V to Ni other than oxides and halides in our tests, it told rightly whether a magnet has a net moment or is an antiferromagnet in 82 of 96, made strong magnets' net moments 14% too large on average, and gave moments to 13 of 22 that have no magnetic order. Its competing phases and elements may have used any of our builds. Put on one zero, their energies agreed within 0.13 meV per atom in nine of ten, but about one magnetic run in fifty ended in another state."}, "notes": ["The moments are spins alone, and a site's is that within a sphere whose radius is about 0.4 of its atom's shortest bond.", "r²SCAN puts the magnetic metals Cr, Fe and Co too low in energy beside many of their compounds, so one that has been made can seem unstable, most of all where that element is among its competing phases.", "Plain r²SCAN's moments in the antiferromagnetic metals that we tested were about right where the measured ones are large, but 1 to 2 μB too high where those are about 2 μB or less. Plain r²SCAN also gives moments, small or large, to many metals that have no magnetic order."], "caution": "Some of these results are doubtful; see the notes after them.", "structure": {"cell": {"a": 4.314, "b": 5.165, "c": 6.762}, "sites": [["Ti", "4i", 0, 0, 0.2911], ["Co", "4g", 0, 0.2896, 0], ["In", "2b", 0, 0.5, 0.5]], "relaxed_in": "r²SCAN", "starting_structure": "a guess, made by putting other elements into a structure that a learned potential had relaxed, and scaling its cell"}, "values": {"magnetic_order": "antiferromagnetic", "kind_of_order_is_decided_in_this_method": true, "net_moment_μB_per_formula_unit": 0.0, "site_moments_μB": {"Ti": [0.25, -0.25], "Co": [1.2, -1.2]}, "list_of_orders": [{"order": "the ground state's order (spins opposed in none of the Co–Co pairs at 2.17 Å, none at 2.96 Å, all at 4.05 Å and none at 4.31 Å)", "energy_meV_per_magnetic_atom": -16.1}, {"order": "spins opposed in none of the Co–Co pairs at 2.17 Å, none at 2.96 Å, half at 4.05 Å and none at 4.31 Å", "energy_meV_per_magnetic_atom": -11.1}, {"order": "spins opposed in none of the Co–Co pairs at 2.17 Å, none at 2.96 Å, 3/4 at 4.05 Å and half at 4.31 Å", "energy_meV_per_magnetic_atom": -11.1}, {"order": "spins opposed in none of the Co–Co pairs at 2.17 Å, none at 2.96 Å, half at 4.05 Å and all at 4.31 Å", "energy_meV_per_magnetic_atom": -7.6}, {"order": "parallel spins", "energy_meV_per_magnetic_atom": 0}, {"order": "spins opposed in all of the Co–Co pairs at 2.17 Å, none at 2.96 Å, half at 4.05 Å and none at 4.31 Å (0.5 μB on Co)", "energy_meV_per_magnetic_atom": 57}]}, "ground_state": {"method": "r²SCAN", "program": "dft", "energy_above_hull_meV_per_atom": 202}, "notes_on_the_results": {"notes": ["By their coarse meshes of k-points, the list's energies can be several meV off.", "Another structure of this formula, one built by analogy with a form of Ti₂Ni₂In, in space group P4/mbm, lies 107 meV per atom below the crystal.", "Spins are parallel out to 2.99 Å, and opposed in all of the Co–Co pairs at 4.03 Å and in none at 4.31 Å. The spins form alternating (001) layers, 3.4 Å apart.", "This is the lowest state found from 19 collinear starts. The list's distances and energies, per Co, are from rougher runs with fewer k-points, on the structure relaxed from parallel spins. With the two compared states relaxed and with the full k-points, this state lies 17.3 meV per Co below parallel spins. The list leaves out further states, from +10.0 up."]}}